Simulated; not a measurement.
{"formula": "K2ZnTe2", "space_group": "Ibam", "property": "refractive index and optical absorption", "method": {"name": "r²SCAN+rVV10 by independent particles, moved to HSE06's gap, without excitons, local fields, phonons or spin–orbit coupling", "program": "dft", "known_error": "In our tests on 54 crystals with direct gaps over 1.2 eV, it missed the refractive index measured below the gap by 3% on average, while Abbe numbers were about a quarter too high, and absorption near the edge was often only half the measured."}, "notes": ["If p, d or f levels of Te form a band edge, spin–orbit coupling mixes them, which can brighten a weak or forbidden transition, though not one that parity forbids, and can shrink the spread between polarisations.", "The onsets share the error of HSE06's gap. In our tests on 150 semiconductors to which it gave 1 to 4 eV, HSE06 missed the measured gap by 0.3 eV on average, and was up to about 1 eV too narrow in ionic ones.", "Coordinates of k are in the reciprocal axes of the conventional cell.", "The remaining notes are on the crystal's structure and ground state.", "The gap in r²SCAN+rVV10 is typically 20 to 30% too narrow, by our tests.", "With spin–orbit coupling a gap in r²SCAN+rVV10 is usually too narrow, so it needn't be nearer the real one than the gap without."], "caution": "Some of these results are doubtful; see the notes after them.", "values": {"refractive_index_at_long_wavelengths": 2.19, "electronic_permittivity": 4.81, "refractive_index_at_589_nm": 2.33, "refractive_index_at_589_nm_by_polarisation": {"along a": 2.27, "along b": 2.31, "along c": 2.41}, "birefringence_at_long_wavelengths": 0.112, "birefringence_at_589_nm": 0.134, "abbe_number": 11, "onset_of_direct_absorption_at_1_per_μm_eV": 3.31, "onset_above_band_gap_eV": 0.41, "onset_of_direct_absorption_at_10_per_μm_eV": 3.61, "direct_absorption_at_589_nm_per_μm": 0, "efficiency_of_an_ideal_solar_cell_0.5_μm_thick_by_direct_absorption_percent": 2.3}, "structure": {"cell": {"a": 7.217, "b": 13.979, "c": 6.883}, "sites": [["K", "8j", 0.1841, 0.359, 0], ["Zn", "4a", 0, 0, 0.25], ["Te", "8j", 0.1959, 0.1076, 0]], "relaxed_in": "r²SCAN+rVV10", "starting_structure": "a calculated one from the Materials Project"}, "ground_state": {"method": "r²SCAN+rVV10", "program": "dft", "energy_above_hull_meV_per_atom": 0, "magnetic_order": "none"}, "notes_on_the_results": {"notes": ["Every transition is moved up by 0.58 eV, which makes the least direct gap 3.09 eV, as in HSE06. The band gap in HSE06 is 2.89 eV, and without phonons nothing is absorbed between the two.", "The transition across r²SCAN+rVV10's least direct gap, at the zone-boundary point k = (0, 1, 0), is weak: its Kane energy 2|p|²/m is 0.08 eV, as a mean over polarisations (0.00 along a, 0.00 along b and 0.25 along c). That is summed over the 2 transitions within about 0.03 eV of the lowest. The first transition at that point whose mean Kane energy is 1 eV or more lies 1.12 eV higher.", "Some polarisation reaches 1 per μm at 3.16 eV, and at 3.38 eV all of them do, a spread of 0.22 eV. By axis, it is first reached at 3.32 eV along a, 3.16 eV along b and 3.38 eV along c.", "Up to 10 eV, the mean ε₂, smoothed, has a peak of 10 at 5.5 eV.", "Sunlight (AM1.5G) offers 2.5 mA/cm² above the band gap of 2.89 eV, of which a film 500 nm thick on a mirror, with no reflection at its front, absorbs 1.0 by direct transitions. With only the radiative loss of a perfect absorber with that gap, a film's efficiency would be 2.3%.", "Spin–orbit coupling, which is left out, narrows the least direct gap by 0.25 eV, and may move the onsets by as much."]}, "run_times": {"this_property": ["HSE06 single point with band energies (10 atoms, 32 k-points, bands at 3 k-points): 30 s on 16 vCPUs (Intel Xeon Platinum 8488C).", "r²SCAN+rVV10 single point with independent-particle optics, 2 runs (10 atoms, 48 k-points): 31 s (1 k-point for the optics, 25 empty bands) and 5.2 min (60 empty bands) on 4 vCPUs (AMD EPYC).", "Together these used 31 vCPU-minutes."]}}